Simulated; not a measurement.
{"formula": "CoPdRh2O6", "space_group": "Cmmm", "property": "orbital make-up of the electronic states", "method": {"name": "r²SCAN+U (U = 2.3 eV on Co), with Löwdin's projections of the states", "program": "our DFT code", "known_error": "In our tests on eleven compounds of Cr to Ni, VASP's U, which acts on other orbitals than our DFT code's, gave the d states 1 to 9 points more of the valence edge, in one made the lowest empty state another band's, and moved the d states' centre up by up to 0.4 eV and the anion's p down by up to 0.6 in the five where those were compared, while another choice of orbitals often changes a share by 10 to 60% of itself."}, "notes": ["Our DFT code projects the states on free atoms' orbitals, made orthogonal by Löwdin's method, and our own script averages over energy, so counts and shares are approximate.", "A shell's centre is the mean energy of the middle 80% of its filled states, over all its element's atoms, and its marks are the means around their 10% and 90% points. Its count includes its share of the bonds, so a formally empty shell has one too.", "What a shell has below the lowest energy that is counted, as in the 2s bands of N, O and F, is left out, so its count can be short.", "Energies are from the Fermi level, and states are counted down to −12 eV. A shell may have gaps between its marks, so its centre is a mean and needn't be a level. Weight in a distant band can pull a mark far out, and the centre too.", "The U lowers the filled states of the shell that it acts on and raises the empty ones, so these figures depend on its size.", "Densities of states are of both spins, and are converged to about 5%, except beside narrow peaks and in dips. Those at the Fermi level are averaged over about 0.1 eV, so beside a steep edge they take in its tail.", "The rest of the states lies in shells that aren't named, such as most elements' outer s, or in no orbital, as between the atoms. Most metals' empty p shells aren't projected on, so their neighbours' counts and shares take in part of that weight.", "The remaining notes are on the crystal's structure and ground state.", "r²SCAN+U can choose the wrong magnetic order, or give one to a crystal that really has none."], "caution": "The crystal's structure or ground state is in some doubt; see the notes after the results.", "structure": {"cell": {"a": 7.07, "b": 9.93, "c": 3.104}, "sites": [["Co", "2a", 0, 0, 0], ["Pd", "2b", 0.5, 0, 0], ["Rh", "4f", 0.25, 0.25, 0.5], ["O", "4j", 0, 0.1484, 0.5], ["O", "8p", 0.2016, 0.368, 0]], "relaxed_in": "r²SCAN+U (U = 2.3 eV on Co)", "starting_structure": "a calculated one from the Open Quantum Materials Database"}, "values": {"filled_shells": {"Co 3d": {"electrons_per_atom": 7.2, "centre_eV": -3.53, "lower_mark_eV": -5.9, "upper_mark_eV": -1.5}, "Pd 4d": {"electrons_per_atom": 8.3, "centre_eV": -2.88, "lower_mark_eV": -6.7, "upper_mark_eV": -0.8}, "Rh 4d": {"electrons_per_atom": 7.0, "centre_eV": -2.97, "lower_mark_eV": -6.8, "upper_mark_eV": -0.5}, "O 2p": {"electrons_per_atom": 4.9, "centre_eV": -4.26, "lower_mark_eV": -6.9, "upper_mark_eV": -1.1}}, "states_at_the_fermi_level_per_eV_per_atom": 0.5, "mean_states_per_eV_per_atom_in_ranges_from_the_fermi_level": {"−1.5 to 0 eV": 0.87, "−0.3 to 0 eV": 0.41, "0 to 0.3 eV": 0.47, "0 to 1.5 eV": 0.13}, "shares_at_the_fermi_level_percent": {"Rh 4d": 47, "O 2p": 36, "Pd 4d": 11, "Co 3d": 1, "the rest": 4}, "states_at_the_fermi_level_per_eV_per_atom_of_its_element": {"Co 3d": 0.049, "Pd 4d": 0.56, "Rh 4d": 1.19, "O 2p": 0.31}}, "ground_state": {"method": "r²SCAN+U", "program": "our DFT code", "energy_above_hull_meV_per_atom": 60, "magnetic_order": "ferrimagnetic"}, "notes_on_the_results": {"notes": ["Within 1.5 eV of the Fermi level the density of states, per eV and atom and averaged over about 0.1 eV, is highest (1.13) at −0.55 eV. Unaveraged, it is under 0.002, as in a gap or a very light band, from about +0.87 to +1.47 eV.", "The remaining notes are on the crystal's structure and ground state.", "The electrons with a U may settle in several states, and this is the lowest that a search found in this cell.", "The crystal comes out as a metal with its U, which suits insulators: a U favours moments, and an order of charges or orbitals that would open a gap can be missed.", "The ground state leaves out spin–orbit coupling, which is strong on Rh, and can change or remove the moments, and with them the order and any gap."]}, "run_times": {"this_property": ["Our DFT code, r²SCAN+U single point with density of states (10 atoms, 396 k-points, 3,024-point k-mesh for the density of states, spin-polarised): 59 s on 16 vCPUs (Intel Xeon)."]}}